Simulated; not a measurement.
{"formula": "LaGeBO5", "space_group": "P3_1", "property": "point defect", "of": {"defect": "F on O's site", "site": ["O", "3a", 0.5478, 0.3897, 0.6564]}, "method": {"name": "r²SCAN supercell at one k-point, searched from several starting structures in PBEsol, corrected for its size, and set against HSE06's band edges", "program": "VASP 6.6.1, with our DFT code for the band edges and the permittivity, and pydefect 0.10.1 for the correction"}, "notes": ["The remaining notes are on the crystal's structure and ground state.", "The gap in r²SCAN is typically 20 to 30% too narrow, by our tests."], "caution": "Some of these results are doubtful; see the notes after them.", "values": {"host_band_gap_eV": 6.09, "stable_charges": [1, -1], "transition_levels": [{"charges": "+1/-1", "above_valence_band_eV": 3.29, "below_conduction_band_eV": 2.8}], "formation_energy_with_fermi_level_at_valence_band_top_eV": {"+1": -2.09, "0": 1.75, "-1": 4.5}, "formation_energy_with_fermi_level_in_mid_gap_eV": 0.95, "growth_for_these_energies": {"favours_the_defect": "most", "chemical_potentials_from_elements_at_0_K_eV": {"F": -3.97, "O": -2.73}, "in_equilibrium_with": ["elemental Ge", "solid GeO₂ from the Materials Project", "solid LaF₃ from the Materials Project", "solid La₄B₁₄O₂₇ from the Materials Project"]}}, "structure": {"cell": {"a": 7.016, "c": 6.866}, "sites": [["La", "3a", 0.0017, 0.412, 0], ["Ge", "3a", 0.4207, 0.006, 0.167], ["B", "3a", 0.0144, 0.8992, 0.9736], ["O", "3a", 0.0137, 0.0571, 0.11], ["O", "3a", 0.1394, 0.6126, 0.6728], ["O", "3a", 0.1549, 0.3479, 0.3452], ["O", "3a", 0.3266, 0.1419, 0.3257], ["O", "3a", 0.5478, 0.3897, 0.6564]], "relaxed_in": "r²SCAN", "starting_structure": "a measured one from the Crystallography Open Database"}, "ground_state": {"method": "r²SCAN", "program": "our DFT code", "energy_above_hull_meV_per_atom": 0, "magnetic_order": "none"}, "notes_on_the_results": {"notes": ["Charges from +1 to −1 were calculated, in a supercell of 72 atoms whose images lie 9.8 Å apart. There, at one mean-value k-point, away from Γ, VASP relaxed 13 defect structures with PBEsol, and then, with r²SCAN, the best at each charge that the defect held. A relaxation stops, often at its first step in the second functional, once it is predicted to gain under 4 meV more in the first or 8 meV in the second, and that gain is counted. One that runs out of steps may have up to 50 meV left. The size correction (after Kumagai and Oba) uses a static permittivity of 11.3 to 11.8 by axis. Of three sites it is on the one that is lowest at a charge of +1, by 0.26 and 0.34 eV in PBEsol. Its other charges were started only there, and on another site its levels may differ. Of the five sites that O has, only three were calculated.", "Aligned by the mean electrostatic potential, HSE06's valence-band top lies 0.84 eV below r²SCAN's, and its conduction-band bottom 0.37 eV above r²SCAN's, whose gap is 4.88 eV with the supercell's settings. Unless it is said below, a deep level stays put while those edges move, so its depth changes by that edge's shift.", "The level (+1/−1) takes more than one electron at once (negative U), and there the charge 0 lies 0.54 eV higher.", "At a charge of +1, it has 1 Ge at 1.81 Å and 1 La at 2.55 Å, where O had 1 Ge at 1.72 Å and 2 La at 2.41 to 2.56 Å (of which 1 La is now 2.80 Å away). At a charge of −1, it has 2 Ge at 2.41 to 2.55 Å, 2 La at 2.49 Å and 4 O at 2.53 to 2.80 Å, where O had 1 Ge at 1.72 Å, 2 La at 2.41 to 2.56 Å and 2 O at 2.64 to 2.81 Å, and lies 0.8 Å off the site, and one O atom has moved 1.1 Å away from the defect's site.", "Much of the conduction-band bottom lies on La, whose 4f levels r²SCAN misplaces, so the defect's levels are less sure than usual.", "F₂ and O₂ are taken as no richer than at 1000 K and 1 bar, and all else is at 0 K. With the Fermi level less than 2.09 eV above the valence-band top, or less than 1.59 eV below the conduction-band bottom, its energy is below zero, so it would form until it had pushed the Fermi level back.", "Only the nearest neighbours are listed, so longer bonds may be left out. HSE06 often makes so wide a gap too narrow, by a few tenths of an eV or, in the widest, by over 2 eV, so levels may lie further from one edge or both than is given, and one just inside the true gap may be missed. The edges' error also passes into the formation energies of charged states, and of those with a shallow or localised carrier."], "on_the_method": {"known_error": "Twenty donors' levels were 0.15 eV from measured ones on average, but the seven deeper than 0.1 eV were 0.4 off and the worst 1.4; formation energies were 0.5 eV off for Schottky and Frenkel pairs, nearly all in halides, and a like calculation of neutral oxygen vacancies was 0.8 eV off."}}, "run_times": {"this_property": ["Our DFT code, r²SCAN single point (24 atoms, 4×4×4 k-mesh): 19 s on 4 vCPUs (Intel Xeon 6975P-C).", "Our DFT code, HSE06 single point with band energies (24 atoms, 18 k-points, bands at 2 k-points): 72 s on 16 vCPUs (AMD EPYC).", "Our DFT code, r²SCAN single point with band energies (24 atoms, 80 k-points, bands at 4 k-points): 22 s on 4 vCPUs (AMD EPYC).", "Our DFT code, r²SCAN DFPT Γ-point phonons, permittivity and Born charges with their ground state (24 atoms, 4×4×4 k-mesh, further k-points of its own for the field's response): 65 s on 16 vCPUs (AMD EPYC).", "pydefect, finite-size charge corrections, 12 runs: 2 to 3 s each on 4 vCPUs, summing to 26 s.", "Its runs, timed or not, include those on the perfect crystal, and any on an element, but not those behind its hull of competing phases."]}}